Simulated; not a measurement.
{"formula": "Ba2CaCoFe2F14", "space_group": "C2/c", "property": "Bader charges", "method": {"name": "r²SCAN+U (U = 2.3 eV on Co and 2.5 eV on Fe), with Bader's analysis of the density", "program": "our DFT code", "known_error": "In our tests on over 100 crystals, our DFT code's and VASP's mean charges of an element differed by 0.01 e in the median, and by about 0.3 e at most, in perchlorates, where our DFT code's match a calculation with all the electrons."}, "notes": ["A Bader charge is not an oxidation state: in a salt it's usually smaller, and in an alloy it also counts how the atoms share the space.", "Our own script averages the atoms' charges, and gives any maximum of the density on a bond between two like atoms of a non-metal or metalloid to those atoms.", "The remaining notes are on the crystal's structure and ground state.", "In our tests on five chlorides and bromides, the gap in r²SCAN with a U was up to 1.5 eV too narrow. We have tested no fluoride, whose gap may be several eV too narrow.", "r²SCAN+U can choose the wrong magnetic order, or give one to a crystal that really has none."], "caution": "The crystal's structure or ground state is in some doubt; see the notes after the results.", "structure": {"cell": {"a": 13.73, "b": 5.35, "c": 14.85, "beta": 91.01}, "sites": [["Ba", "8f", 0.1926, 0.4513, 0.1197], ["Ca", "4e", 0, 0.9415, 0.25], ["Co", "4a", 0, 0, 0], ["Fe", "8f", 0.1172, 0.4926, 0.3764], ["F", "8f", 0.0119, 0.4102, 0.6577], ["F", "8f", 0.0551, 0.0891, 0.1199], ["F", "8f", 0.0836, 0.3141, 0.4848], ["F", "8f", 0.1238, 0.2001, 0.9524], ["F", "8f", 0.1267, 0.2144, 0.2957], ["F", "8f", 0.1609, 0.2883, 0.778], ["F", "8f", 0.2497, 0.0528, 0.586]], "relaxed_in": "r²SCAN+U (U = 2.3 eV on Co and 2.5 eV on Fe)", "starting_structure": "a calculated one from the Materials Project"}, "values": {"mean_charges_e": {"Ba": 1.77, "Ca": 1.7, "Co": 1.56, "Fe": 2.12, "F": -0.79}, "mean_basin_volumes_Å3": {"Ba": 23.5, "Ca": 11.3, "Co": 9.3, "Fe": 7.2, "F": 13.6}}, "ground_state": {"method": "r²SCAN+U", "program": "our DFT code", "energy_above_hull_meV_per_atom": 0, "magnetic_order": "ferrimagnetic", "kind_of_order_is_decided_in_this_method": false}, "notes_on_the_results": {"notes": ["The remaining notes are on the crystal's structure and ground state.", "The magnetic order is undecided, since the lowest states are too close to rank with confidence."]}, "run_times": {"this_property": ["Our DFT code, r²SCAN+U single point with Bader charges (40 atoms, 80 k-points, spin-polarised): 1.9 min on 16 vCPUs (AMD EPYC)."]}}